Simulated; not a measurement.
{"formula": "Cr2Co3Ni3", "space_group": "Pmmm", "property": "optical response and colour of a metal", "method": {"name": "r²SCAN", "program": "dft", "known_error": "In our tests on 21 metals, its reflectance near 633 nm missed the measured one by 4 percentage points in the median, but by 19 to 28 in copper, TiN and AuAl₂, and in an earlier test by 38 in VN."}, "notes": ["The spectrum is that of independent particles, without local fields or spin–orbit coupling. The free electrons' damping isn't calculated, but taken as 0.1 eV. The transitions between bands are smeared by 0.1 eV, and their lifetimes, which would smooth peaks and dips, are left out.", "A reflectance is a flat surface's at normal incidence, and the colour is that of its mirror reflection in daylight. They and ε are means over polarisations. The film is free-standing and has that mean ε, and the sunlight is AM1.5G. The sphere is far smaller than the wavelength, and a value for a range is a mean over photon energy. The dip is the lowest clear local minimum from 390 to 750 nm, and its place is only rough.", "These are the figures of the magnetic order that is given, and can change much with that order. The plasma energy and colour can be far off if the moments are false.", "The lowest plasmon is taken as the first energy at which ε₁ rises through zero with an ε₂ under 2, or under 5 if that zero is sharp. The strongest peak of energy loss can lie far higher. Over 8 eV ε₁ often grazes zero, so the plasmon can be many eV wide, and another zero could have counted. Its energy hasn't been tested against measurement.", "The remaining notes are on the crystal's structure and ground state.", "r²SCAN puts the magnetic metals Cr, Fe and Co too low in energy beside many of their compounds, so one that has been made can seem unstable, most of all where that element is among its competing phases.", "r²SCAN can give a metal moments that are too large, or that the real one lacks, and can choose the wrong order."], "structure": {"cell": {"a": 3.51, "b": 3.528, "c": 7.146}, "sites": [["Cr", "2q", 0, 0, 0.253], ["Co", "1b", 0.5, 0, 0], ["Co", "1d", 0.5, 0, 0.5], ["Co", "1e", 0, 0.5, 0], ["Ni", "1g", 0, 0.5, 0.5], ["Ni", "2t", 0.5, 0.5, 0.2494]], "relaxed_in": "r²SCAN", "starting_structure": "a calculated one from the Alexandria database"}, "values": {"unscreened_plasma_energy_of_free_electrons_eV": 3.79, "least_unscreened_plasma_energy_over_polarisations_eV": 3.47, "polarisation_of_plasmon_and_onset": "along b", "lowest_plasmon_eV": 11.53, "interband_onset_eV": null, "reflectance_percent": {"450 nm": 66, "550 nm": 70, "633 nm": 69, "650 nm": 68}, "permittivity_at_633_nm": {"ε1": -5.4, "ε2": 49}, "dip_in_reflectance": {"wavelength_nm": 430, "reflectance_percent": 64}, "interband_ε2": {"0.5 eV": 78, "0.75 eV": 55, "1 eV": 43, "1.25 eV": 39, "1.5 eV": 42, "2 eV": 47, "3 eV": 20, "5 eV": 5.9}, "plasmonic_quality_−ε1/ε2_at_633_nm": 0.11, "colour_CIELAB": {"L*": 87, "a*": -2, "b*": 2, "C*": 3}, "sunlight_absorbed_by_an_opaque_piece_percent": 33, "daylight_through_a_10_nm_film_percent": 9, "width_of_hyperbolic_range_eV": 0.0, "absorption_of_a_small_sphere_in_water_um2_per_um3": {"400 to 700 nm": 8.8, "700 to 1350 nm": 3.0}, "mean_interband_ε2_from_800_to_2500_nm": 48}, "ground_state": {"method": "r²SCAN", "program": "dft", "energy_above_hull_meV_per_atom": 114, "magnetic_order": "ferrimagnetic"}, "notes_on_the_results": {"notes": ["The free electrons' plasma energy is 3.79 eV (3.8 along a, 4.0 along b and 3.5 along c). The plasmon is given for light polarised along b, where the crystal conducts best. That polarisation's ε₁ first rises through zero at 1.00 eV, but with an ε₂ of 40 that is too damped to count as a plasmon. The lowest zero that is sharp, or has little loss, is the plasmon at 11.53 eV.", "Up to 8 eV, the mean ε₂ of the transitions between bands has local peaks of 51 at 1.8 eV and 5.7 at 6.4 eV. For light polarised along b, the ε₂ of the transitions between bands is already over 1 at 0.3 eV, the lowest energy that is looked at, so no onset is given. A clear window, in which it stays under 1 just above the plasmon, is looked for only where the plasmon lies under 5 eV.", "The absorption of a small sphere of it in water has no strong, clear peak between 0.5 and 5 eV, but rises to 90 μm² per μm³ by 5 eV. The sphere's plasmon needs ε₁ near −3.5 and a small ε₂.", "From 0.83 eV to 0.99 eV, ε₁ is negative for one polarisation and positive for another, and that is the widest of several such stretches. But to count as hyperbolic it has to be larger in size than ε₂ in both, and no such range is 0.05 eV wide. Within that stretch it comes nearest at 0.92 eV, where ε is 0.17 + 50i along a, −3.4 + 43i along b and 3.6 + 50i along c."]}, "run_times": {"this_property": ["r²SCAN single point with independent-particle optics (8 atoms, 968 k-points, 484-point k-mesh for the optics, 141 bands, k·p interpolation between the k-points, spin-polarised): 70 s on 16 vCPUs (AMD EPYC)."]}}